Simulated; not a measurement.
{"formula": "Zn4MnO5", "space_group": "Cm", "property": "electric field gradients and quadrupole couplings", "method": {"name": "r²SCAN+U (U = 1.7 eV on Mn)", "program": "dft", "known_error": "In our tests on 74 crystals, none a known magnet or with a U, 83 quadrupole couplings lay typically 10% from the measured ones, but small ones can be far off, and in four salts with nearly degenerate d orbitals Fe's Mössbauer splittings were mostly 1.6 to 3 times too large."}, "notes": ["The gradients are for atoms at rest. Vzz is the tensor's principal value of largest size. A coupling is the size of eQVzz/h, for the isotope's tabulated quadrupole moment Q (Stone, IAEA, INDC(NDS)-0833, 2021). A site's number counts its element's sites in the structure's order.", "The gradients are those of the magnetic state, whose order, uneven filling of the orbitals or slight distortion can give a site a gradient or an asymmetry that the structure's symmetry forbids. Where it makes a site's atoms differ, the largest is given. An NQR line leaves out the hyperfine field of that order, which would split it.", "The remaining notes are on the crystal's structure and ground state.", "In our tests on oxides of divalent Mn or Ni, the gap in r²SCAN with a U was mostly too narrow, by up to 1.8 eV.", "r²SCAN+U can choose the wrong magnetic order, or give one to a crystal that really has none."], "caution": "Some of these results are doubtful; see the notes after them.", "structure": {"cell": {"a": 11.95, "b": 3.251, "c": 12.494, "beta": 93.35}, "sites": [["Zn", "2a", 0, 0, 0], ["Zn", "2a", 0.0651, 0, 0.3638], ["Zn", "2a", 0.2, 0, 0.5996], ["Zn", "2a", 0.3991, 0, 0.2001], ["Zn", "2a", 0.596, 0, 0.7975], ["Zn", "2a", 0.6638, 0, 0.1672], ["Zn", "2a", 0.7949, 0, 0.3957], ["Zn", "2a", 0.8639, 0, 0.766], ["Mn", "2a", 0.2653, 0, 0.9664], ["Mn", "2a", 0.4647, 0, 0.5628], ["O", "2a", 0.0153, 0, 0.8423], ["O", "2a", 0.1477, 0, 0.0792], ["O", "2a", 0.2153, 0, 0.4419], ["O", "2a", 0.3487, 0, 0.6773], ["O", "2a", 0.4217, 0, 0.0446], ["O", "2a", 0.5502, 0, 0.2752], ["O", "2a", 0.6203, 0, 0.6425], ["O", "2a", 0.7472, 0, 0.8698], ["O", "2a", 0.8162, 0, 0.2401], ["O", "2a", 0.9469, 0, 0.4662]], "relaxed_in": "r²SCAN+U (U = 1.7 eV on Mn)", "starting_structure": "a calculated one from the Materials Project"}, "values": {"sites": {"Zn1": {"Vzz_1e21_V_per_m2": 0.77, "asymmetry": 0.22, "isotope": "67Zn", "quadrupole_coupling_size_MHz": 2.28, "highest_NQR_line_MHz": 0.677}, "Zn2": {"Vzz_1e21_V_per_m2": 0.84, "asymmetry": 0.64, "isotope": "67Zn", "quadrupole_coupling_size_MHz": 2.47, "highest_NQR_line_MHz": 0.694}, "Zn3": {"Vzz_1e21_V_per_m2": 0.59, "asymmetry": 0.35, "isotope": "67Zn", "quadrupole_coupling_size_MHz": 1.74, "highest_NQR_line_MHz": 0.51}, "Zn4": {"Vzz_1e21_V_per_m2": -0.45, "asymmetry": 0.93, "isotope": "67Zn", "quadrupole_coupling_size_MHz": 1.33, "highest_NQR_line_MHz": 0.356}, "Zn5": {"Vzz_1e21_V_per_m2": -0.84, "asymmetry": 0.47, "isotope": "67Zn", "quadrupole_coupling_size_MHz": 2.48, "highest_NQR_line_MHz": 0.716}, "Zn6": {"Vzz_1e21_V_per_m2": 0.84, "asymmetry": 0.49, "isotope": "67Zn", "quadrupole_coupling_size_MHz": 2.49, "highest_NQR_line_MHz": 0.717}, "Zn7": {"Vzz_1e21_V_per_m2": -0.8, "asymmetry": 0.62, "isotope": "67Zn", "quadrupole_coupling_size_MHz": 2.35, "highest_NQR_line_MHz": 0.663}, "Zn8": {"Vzz_1e21_V_per_m2": 0.93, "asymmetry": 0.17, "isotope": "67Zn", "quadrupole_coupling_size_MHz": 2.75, "highest_NQR_line_MHz": 0.821}, "Mn1": {"Vzz_1e21_V_per_m2": -0.95, "asymmetry": 0.54, "Vzz_axis": "along c", "isotope": "55Mn", "quadrupole_coupling_size_MHz": 7.56, "highest_NQR_line_MHz": 2.16}, "Mn2": {"Vzz_1e21_V_per_m2": -1.17, "asymmetry": 0.66, "Vzz_axis": "along c", "isotope": "55Mn", "quadrupole_coupling_size_MHz": 9.35, "highest_NQR_line_MHz": 2.61}, "O1": {"Vzz_1e21_V_per_m2": 0.38, "asymmetry": 0.75, "isotope": "17O", "quadrupole_coupling_size_MHz": 0.238, "highest_NQR_line_MHz": 0.066}, "O2": {"Vzz_1e21_V_per_m2": -2.25, "asymmetry": 0.01, "isotope": "17O", "quadrupole_coupling_size_MHz": 1.39, "highest_NQR_line_MHz": 0.417}, "O3": {"Vzz_1e21_V_per_m2": 0.45, "asymmetry": 0.88, "isotope": "17O", "quadrupole_coupling_size_MHz": 0.28, "highest_NQR_line_MHz": 0.076}, "O4": {"Vzz_1e21_V_per_m2": -2.3, "asymmetry": 0.04, "isotope": "17O", "quadrupole_coupling_size_MHz": 1.42, "highest_NQR_line_MHz": 0.427}, "O5": {"Vzz_1e21_V_per_m2": -2.43, "asymmetry": 0.08, "isotope": "17O", "quadrupole_coupling_size_MHz": 1.51, "highest_NQR_line_MHz": 0.451}, "O6": {"Vzz_1e21_V_per_m2": -0.47, "asymmetry": 0.11, "isotope": "17O", "quadrupole_coupling_size_MHz": 0.291, "highest_NQR_line_MHz": 0.087}, "O7": {"Vzz_1e21_V_per_m2": -2.51, "asymmetry": 0.09, "isotope": "17O", "quadrupole_coupling_size_MHz": 1.55, "highest_NQR_line_MHz": 0.466}, "O8": {"Vzz_1e21_V_per_m2": 2.38, "asymmetry": 0.89, "isotope": "17O", "quadrupole_coupling_size_MHz": 1.47, "highest_NQR_line_MHz": 0.397}, "O9": {"Vzz_1e21_V_per_m2": -0.58, "asymmetry": 0.58, "isotope": "17O", "quadrupole_coupling_size_MHz": 0.358, "highest_NQR_line_MHz": 0.102}, "O10": {"Vzz_1e21_V_per_m2": 2.41, "asymmetry": 0.84, "isotope": "17O", "quadrupole_coupling_size_MHz": 1.49, "highest_NQR_line_MHz": 0.405}}}, "ground_state": {"method": "r²SCAN+U", "program": "dft", "energy_above_hull_meV_per_atom": 9, "magnetic_order": "antiferromagnetic"}, "notes_on_the_results": {"notes": ["By Löwdin's projections, Mn1's d orbitals hold 5.28 electrons, and dxy + dx²−y² − (dxz + dyz)/2 − dz² is −0.01, with z along the axis of Vzz; Mn2's d orbitals hold 5.28 electrons, and dxy + dx²−y² − (dxz + dyz)/2 − dz² is −0.01, with z along the axis of Vzz. These counts move charge from anions to cations, so they compare only between sites with like neighbours, and to about 0.03 electron. A positive imbalance makes Vzz more positive, but uneven p orbitals, which aren't counted, often outweigh it.", "Where the asymmetry is near 1, Vzz's sign and axis say little.", "The remaining notes are on the crystal's structure and ground state.", "The crystal's relaxation began in space group P1 with 20 atoms in the primitive cell, and ended within 0.03 Å of the higher symmetry of space group Cm."]}, "run_times": {"this_property": ["r²SCAN+U single point with electric field gradients (40 atoms, 96 k-points, spin-polarised): 99 s on 16 vCPUs (AMD EPYC).", "r²SCAN+U single point (40 atoms, 96 k-points, spin-polarised): 2.4 min on 16 vCPUs (AMD EPYC).", "Together these used 65 vCPU-minutes."]}}